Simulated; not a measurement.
{"material": "amorphous Dy₀.₇Y₀.₃O₁.₅ on 3C-SiC", "family": "amorphous insulators on silicon, germanium and other cubic channels", "design": {"channel": "3C-SiC", "host": "Dy", "guest": "Y", "share": 0.3, "nitrogen": 0}, "what": "one periodic stack of amorphous Dy₀.₇Y₀.₃O₁.₅ and 3C-SiC(001), with two interfaces", "formula": "Dy21Y9C60O65Si70", "method": "A stack is periodic, with two abrupt interfaces on 3C-SiC(001), and has no native oxide, interlayer, hydrogen or fixed charge. Both of the channel's faces end in Si. The insulator has just enough extra anions to take the electrons of the faces' cut bonds. The insulator was melted and quenched between the faces by the learned potential PET-MAD, with every mass set to 25 u, under restraints that keep the channel whole, its back bonds free of anions, the anions apart and the film unpolarised. Then r²SCAN relaxed it for up to about eight steps at one k-point, with the channel's inner planes held, and lined up the two sides by the potentials at their atoms. The insulator's edges are medians over 6 cells of the glass alone, which PET-MAD quenched and r²SCAN relaxed. They are from PBE0 with 1/ε∞ of exact exchange, in one snapshot of PET-MAD's zero-point and 300 K vibrations. The channel's edges are HSE06's at r²SCAN's lattice, with the valence edge raised as spin–orbit coupling raises r²SCAN's. The code is our DFT code, but for the channel's lattice and spin–orbit shift and the glass's ε∞, which are VASP's.", "check_against_measurements": {"summary": "This method failed its check, against internal photoemission from one group on 12 channels and photoemission from seven groups on silicon. Between channels, a change in the insulator's conduction edge over the channel's valence edge was 0.68 eV off (root mean square), where 0.5 was allowed and predicting no change gives 0.70. A change of insulator was 0.69 eV off for electrons, against 0.64, and 0.87 for holes, against 0.92. Without silica, both were about twice as far off as predicting no change. Against internal photoemission, the conduction edges of insulators other than silica lay 0.5 eV too low on silicon, on average, and 0.5 eV too high on germanium. Barriers for holes were 0.7 eV too high on average, and Al₂O₃'s and HfO₂'s on silicon 0.9 to 2.3 eV too high. Nine of the alloy channels weren't compared, SiGe among them. The channel's gap, which the barrier for electrons subtracts, is unchecked, as are the density, the permittivity and the bonds.", "properties": {}}, "known_limit": "Where our DFT code holds a lanthanide's 4f shell in the core, it uses pslibrary's PAW files with an added f projector. That projector was set by agreement with VASP, so a repeat in VASP isn't wholly independent.", "caveats": ["The potential feels no long-range field, and it sets where the ions near the interface end up, and so the interface's dipole. Melting eight pairs again in r²SCAN moved their mean barriers by up to 0.7 eV, and the standard errors leave that out.", "A stack has a gap if r²SCAN gives it over 0.3 eV at its one k-point. The others are averaged in, and the mean is unsound if they are the majority.", "The learned potential treated Dy as Y. DFT has Dy with its 4f shell in the core, so the edges leave out any 4f levels.", "By our own rule, a cell is partly crystallised if its cations' strongest Bragg peak is over half a perfect crystal's. Glassy ones have 0.15 to 0.4 of it, and some lie between.", "The hybrid's gaps of these glasses can miss those of real films by about 2 eV either way. Silica's is 9.9 eV against a measured 8.9 (Afanas'ev and Stesmans, 2000)."], "this_stack": {"electron_barrier_ev": 2.629, "hole_barrier_ev": 0.555, "r2scan_gap_at_one_k_point_ev": 2.152}, "mean_of_all_stacks": {"electron_barrier_ev": 2.645, "hole_barrier_ev": 0.539, "percent_with_a_gap": 100.0}, "partly_crystallised": false, "strongest_bragg_peak_of_the_cations": 0.416, "mean_atom_of_the_channel_faces": {"bonds_to_insulator_anions": 2.0, "bonds_to_insulator_cations": 0.0, "bonds_along_the_face": 0.0, "share_with_under_four_bonds": 0.0}, "largest_force_left_ev_angstrom": 0.025, "quench_ps": 14.1, "structure_from_learned_potential": {"lattice_angstrom": [[8.708, 4.354, 0.0], [-4.354, 8.708, 0.0], [0.0, 0.0, 29.003]], "sites_fractional": [["Si", 0.9962, 0.9967, 0.4425], ["Si", 0.2743, 0.0936, 0.4597], ["Si", 0.1759, 0.3948, 0.4534], ["Si", 0.5269, 0.5113, 0.4564], ["Si", 0.3669, 0.797, 0.4587], ["Si", 0.723, 0.8986, 0.4555], ["Si", 0.6242, 0.2141, 0.4551], ["Si", 0.902, 0.2992, 0.4419], ["Si", 0.8171, 0.6036, 0.4412], ["Si", 0.0866, 0.6942, 0.4454], ["C", 0.2473, 0.2474, 0.418], ["C", 0.3439, 0.951, 0.4186], ["C", 0.4487, 0.6538, 0.4198], ["C", 0.5544, 0.3552, 0.4167], ["C", 0.6506, 0.0503, 0.4184], ["C", 0.7534, 0.7561, 0.4114], ["C", 0.8545, 0.4494, 0.4076], ["C", 0.9506, 0.1487, 0.4081], ["C", 0.0471, 0.8458, 0.4089], ["C", 0.1464, 0.544, 0.4123], ["Si", 0.104, 0.1999, 0.3744], ["Si", 0.2019, 0.9004, 0.3753], ["Si", 0.3017, 0.5981, 0.3772], ["Si", 0.4004, 0.2998, 0.3787], ["Si", 0.4979, 0.0003, 0.3793], ["Si", 0.5973, 0.7038, 0.3769], ["Si", 0.698, 0.4005, 0.3741], ["Si", 0.7955, 0.0981, 0.3747], ["Si", 0.8986, 0.8007, 0.3725], ["Si", 0.0034, 0.4994, 0.3723], ["C", 0.15, 0.05, 0.3378], ["C", 0.45, 0.15, 0.3378], ["C", 0.35, 0.45, 0.3378], ["C", 0.65, 0.55, 0.3378], ["C", 0.55, 0.85, 0.3378], ["C", 0.85, 0.95, 0.3378], ["C", 0.75, 0.25, 0.3378], ["C", 0.05, 0.35, 0.3378], ["C", 0.95, 0.65, 0.3378], ["C", 0.25, 0.75, 0.3378], ["Si", 0.0, 0.0, 0.3002], ["Si", 0.3, 0.1, 0.3002], ["Si", 0.2, 0.4, 0.3002], ["Si", 0.5, 0.5, 0.3002], ["Si", 0.4, 0.8, 0.3002], ["Si", 0.7, 0.9, 0.3002], ["Si", 0.6, 0.2, 0.3002], ["Si", 0.9, 0.3, 0.3002], ["Si", 0.8, 0.6, 0.3002], ["Si", 0.1, 0.7, 0.3002], ["C", 0.25, 0.25, 0.2627], ["C", 0.35, 0.95, 0.2627], ["C", 0.45, 0.65, 0.2627], ["C", 0.55, 0.35, 0.2627], ["C", 0.65, 0.05, 0.2627], ["C", 0.75, 0.75, 0.2627], ["C", 0.85, 0.45, 0.2627], ["C", 0.95, 0.15, 0.2627], ["C", 0.05, 0.85, 0.2627], ["C", 0.15, 0.55, 0.2627], ["Si", 0.1, 0.2, 0.2252], ["Si", 0.2, 0.9, 0.2252], ["Si", 0.3, 0.6, 0.2252], ["Si", 0.4, 0.3, 0.2252], ["Si", 0.5, 1.0, 0.2252], ["Si", 0.6, 0.7, 0.2252], ["Si", 0.7, 0.4, 0.2252], ["Si", 0.8, 0.1, 0.2252], ["Si", 0.9, 0.8, 0.2252], ["Si", 1.0, 0.5, 0.2252], ["C", 0.15, 0.05, 0.1877], ["C", 0.45, 0.15, 0.1877], ["C", 0.35, 0.45, 0.1877], ["C", 0.65, 0.55, 0.1877], ["C", 0.55, 0.85, 0.1877], ["C", 0.85, 0.95, 0.1877], ["C", 0.75, 0.25, 0.1877], ["C", 0.05, 0.35, 0.1877], ["C", 0.95, 0.65, 0.1877], ["C", 0.25, 0.75, 0.1877], ["Si", 0.0, 0.0, 0.1501], ["Si", 0.3, 0.1, 0.1501], ["Si", 0.2, 0.4, 0.1501], ["Si", 0.5, 0.5, 0.1501], ["Si", 0.4, 0.8, 0.1501], ["Si", 0.7, 0.9, 0.1501], ["Si", 0.6, 0.2, 0.1501], ["Si", 0.9, 0.3, 0.1501], ["Si", 0.8, 0.6, 0.1501], ["Si", 0.1, 0.7, 0.1501], ["C", 0.25, 0.25, 0.1126], ["C", 0.35, 0.95, 0.1126], ["C", 0.45, 0.65, 0.1126], ["C", 0.55, 0.35, 0.1126], ["C", 0.65, 0.05, 0.1126], ["C", 0.75, 0.75, 0.1126], ["C", 0.85, 0.45, 0.1126], ["C", 0.95, 0.15, 0.1126], ["C", 0.05, 0.85, 0.1126], ["C", 0.15, 0.55, 0.1126], ["Si", 0.0989, 0.2061, 0.0766], ["Si", 0.198, 0.8991, 0.0754], ["Si", 0.2989, 0.6, 0.0712], ["Si", 0.4008, 0.3018, 0.0756], ["Si", 0.4999, 0.996, 0.0765], ["Si", 0.5954, 0.6961, 0.0739], ["Si", 0.699, 0.3992, 0.0756], ["Si", 0.7994, 0.1013, 0.0771], ["Si", 0.8993, 0.8019, 0.0764], ["Si", 0.0024, 0.5041, 0.0743], ["C", 0.1465, 0.0545, 0.0413], ["C", 0.4529, 0.1476, 0.0413], ["C", 0.3525, 0.446, 0.0327], ["C", 0.6445, 0.5436, 0.0353], ["C", 0.543, 0.8457, 0.0357], ["C", 0.8468, 0.9521, 0.0399], ["C", 0.7523, 0.2492, 0.0391], ["C", 0.0531, 0.3555, 0.0358], ["C", 0.9485, 0.657, 0.0366], ["C", 0.2416, 0.7536, 0.0314], ["Si", 0.9929, 0.0212, 0.0059], ["Si", 0.2994, 0.103, 0.008], ["Si", 0.2067, 0.3815, 0.9952], ["Si", 0.5093, 0.4655, 0.9929], ["Si", 0.387, 0.8242, 0.9949], ["Si", 0.6989, 0.8978, 0.0036], ["Si", 0.6055, 0.1823, 0.0046], ["Si", 0.8985, 0.3051, 0.0022], ["Si", 0.7976, 0.5998, 0.0037], ["Si", 0.0763, 0.7315, 0.9937], ["O", 0.0718, 0.0675, 0.5786], ["O", 0.1393, 0.7482, 0.8583], ["Dy", 0.0575, 0.7025, 0.7902], ["O", 0.9702, 0.3, 0.8899], ["O", 0.6941, 0.471, 0.6853], ["Dy", 0.3743, 0.3359, 0.5521], ["O", 0.3463, 0.9786, 0.9758], ["O", 0.4775, 0.1839, 0.6027], ["O", 0.4111, 0.171, 0.8812], ["O", 0.8787, 0.0152, 0.833], ["Dy", 0.859, 0.9081, 0.601], ["O", 0.0005, 0.9805, 0.6606], ["O", 0.6764, 0.7382, 0.6053], ["O", 0.9682, 0.6472, 0.6573], ["O", 0.7457, 0.7479, 0.9748], ["O", 0.0308, 0.8901, 0.9736], ["Dy", 0.9375, 0.2365, 0.5583], ["Dy", 0.6142, 0.7012, 0.9028], ["Y", 0.2002, 0.8947, 0.5539], ["O", 0.1219, 0.0325, 0.4764], ["O", 0.5615, 0.3125, 0.9736], ["O", 0.4163, 0.9077, 0.5989], ["O", 0.5513, 0.5052, 0.7864], ["O", 0.6022, 0.9185, 0.8864], ["O", 0.5197, 0.4809, 0.5967], ["O", 0.4055, 0.9409, 0.8025], ["Dy", 0.2317, 0.392, 0.7746], ["O", 0.5451, 0.21, 0.5027], ["O", 0.1325, 0.2111, 0.8086], ["O", 0.2112, 0.742, 0.4784], ["O", 0.4871, 0.534, 0.9437], ["O", 0.2516, 0.2276, 0.9755], ["Dy", 0.2785, 0.6089, 0.8974], ["O", 0.2511, 0.4361, 0.4986], ["O", 0.0017, 0.7786, 0.5615], ["O", 0.2785, 0.0286, 0.6865], ["Dy", 0.193, 0.2442, 0.8885], ["Y", 0.9268, 0.4432, 0.7004], ["O", 0.4058, 0.8488, 0.5094], ["Y", 0.9872, 0.8944, 0.8868], ["Dy", 0.5221, 0.3507, 0.8571], ["O", 0.2339, 0.617, 0.7573], ["Dy", 0.3734, 0.9498, 0.8817], ["O", 0.7788, 0.2565, 0.4763], ["O", 0.8692, 0.9601, 0.4754], ["O", 0.9645, 0.4939, 0.8191], ["Y", 0.717, 0.7144, 0.6942], ["Dy", 0.5372, 0.0172, 0.5452], ["O", 0.6567, 0.2172, 0.8144], ["O", 0.8393, 0.2783, 0.7464], ["O", 0.1054, 0.8894, 0.7517], ["O", 0.4784, 0.7584, 0.6924], ["O", 0.1865, 0.4435, 0.9448], ["O", 0.6896, 0.5557, 0.4722], ["O", 0.8327, 0.4432, 0.5725], ["O", 0.8313, 0.725, 0.8669], ["O", 0.6549, 0.0415, 0.977], ["Dy", 0.9279, 0.5123, 0.8946], ["O", 0.2997, 0.4284, 0.8519], ["O", 0.4457, 0.695, 0.8546], ["Dy", 0.7505, 0.6001, 0.8062], ["O", 0.7255, 0.9272, 0.6716], ["O", 0.7016, 0.4896, 0.8761], ["O", 0.9022, 0.2575, 0.645], ["O", 0.4002, 0.7663, 0.9434], ["O", 0.3222, 0.112, 0.5132], ["O", 0.3916, 0.2508, 0.7578], ["O", 0.6283, 0.1805, 0.6858], ["O", 0.0628, 0.6628, 0.944], ["Y", 0.6642, 0.3173, 0.6252], ["O", 0.2243, 0.7113, 0.6139], ["Dy", 0.4454, 0.6897, 0.6229], ["Y", 0.6589, 0.9813, 0.8202], ["O", 0.6592, 0.848, 0.5031], ["O", 0.1207, 0.3225, 0.7084], ["O", 0.9484, 0.6451, 0.474], ["O", 0.0268, 0.3366, 0.4769], ["Dy", 0.1344, 0.8204, 0.6812], ["O", 0.9455, 0.1589, 0.9765], ["O", 0.4886, 0.5025, 0.51], ["O", 0.8489, 0.455, 0.9747], ["Dy", 0.0465, 0.578, 0.5922], ["O", 0.8786, 0.6334, 0.7443], ["O", 0.6576, 0.7897, 0.7734], ["Dy", 0.9061, 0.2396, 0.8206], ["Y", 0.4925, 0.012, 0.6616], ["Dy", 0.253, 0.0628, 0.7652], ["O", 0.7577, 0.098, 0.5752], ["Dy", 0.8428, 0.1008, 0.6976], ["O", 0.1631, 0.0238, 0.8931], ["Y", 0.6027, 0.3224, 0.7445], ["Dy", 0.4369, 0.7183, 0.7769], ["O", 0.1525, 0.356, 0.5914], ["Y", 0.676, 0.5883, 0.5504], ["Dy", 0.1397, 0.1875, 0.6466]]}, "structure_after_r2scan": {"lattice_angstrom": [[8.708, 4.354, 0.0], [-4.354, 8.708, 0.0], [0.0, 0.0, 29.003]], "sites_fractional": [["Si", 0.9992, 0.9983, 0.4424], ["Si", 0.2776, 0.0946, 0.4586], ["Si", 0.1808, 0.3947, 0.453], ["Si", 0.527, 0.5123, 0.4574], ["Si", 0.3698, 0.7982, 0.4579], ["Si", 0.7249, 0.8997, 0.4545], ["Si", 0.6268, 0.215, 0.4558], ["Si", 0.906, 0.3002, 0.442], ["Si", 0.8178, 0.6043, 0.4409], ["Si", 0.0885, 0.6949, 0.445], ["C", 0.2489, 0.2477, 0.4169], ["C", 0.345, 0.9511, 0.4176], ["C", 0.4499, 0.6539, 0.4196], ["C", 0.5549, 0.3555, 0.4172], ["C", 0.6512, 0.0513, 0.4182], ["C", 0.7546, 0.7563, 0.4108], ["C", 0.8558, 0.4499, 0.4074], ["C", 0.9524, 0.1494, 0.4078], ["C", 0.0487, 0.8466, 0.4087], ["C", 0.1478, 0.5444, 0.412], ["Si", 0.1051, 0.2003, 0.3744], ["Si", 0.2027, 0.9006, 0.3753], ["Si", 0.3025, 0.5984, 0.3774], ["Si", 0.4015, 0.3001, 0.3789], ["Si", 0.4987, 0.0006, 0.3794], ["Si", 0.5981, 0.7035, 0.3771], ["Si", 0.6986, 0.4007, 0.3747], ["Si", 0.7967, 0.0989, 0.3751], ["Si", 0.8998, 0.8014, 0.3727], ["Si", 0.0042, 0.4996, 0.3725], ["C", 0.15, 0.05, 0.3378], ["C", 0.45, 0.15, 0.3378], ["C", 0.35, 0.45, 0.3378], ["C", 0.65, 0.55, 0.3378], ["C", 0.55, 0.85, 0.3378], ["C", 0.85, 0.95, 0.3378], ["C", 0.75, 0.25, 0.3378], ["C", 0.05, 0.35, 0.3378], ["C", 0.95, 0.65, 0.3378], ["C", 0.25, 0.75, 0.3378], ["Si", 0.0, 0.0, 0.3002], ["Si", 0.3, 0.1, 0.3002], ["Si", 0.2, 0.4, 0.3002], ["Si", 0.5, 0.5, 0.3002], ["Si", 0.4, 0.8, 0.3002], ["Si", 0.7, 0.9, 0.3002], ["Si", 0.6, 0.2, 0.3002], ["Si", 0.9, 0.3, 0.3002], ["Si", 0.8, 0.6, 0.3002], ["Si", 0.1, 0.7, 0.3002], ["C", 0.25, 0.25, 0.2627], ["C", 0.35, 0.95, 0.2627], ["C", 0.45, 0.65, 0.2627], ["C", 0.55, 0.35, 0.2627], ["C", 0.65, 0.05, 0.2627], ["C", 0.75, 0.75, 0.2627], ["C", 0.85, 0.45, 0.2627], ["C", 0.95, 0.15, 0.2627], ["C", 0.05, 0.85, 0.2627], ["C", 0.15, 0.55, 0.2627], ["Si", 0.1, 0.2, 0.2252], ["Si", 0.2, 0.9, 0.2252], ["Si", 0.3, 0.6, 0.2252], ["Si", 0.4, 0.3, 0.2252], ["Si", 0.5, 1.0, 0.2252], ["Si", 0.6, 0.7, 0.2252], ["Si", 0.7, 0.4, 0.2252], ["Si", 0.8, 0.1, 0.2252], ["Si", 0.9, 0.8, 0.2252], ["Si", 1.0, 0.5, 0.2252], ["C", 0.15, 0.05, 0.1877], ["C", 0.45, 0.15, 0.1877], ["C", 0.35, 0.45, 0.1877], ["C", 0.65, 0.55, 0.1877], ["C", 0.55, 0.85, 0.1877], ["C", 0.85, 0.95, 0.1877], ["C", 0.75, 0.25, 0.1877], ["C", 0.05, 0.35, 0.1877], ["C", 0.95, 0.65, 0.1877], ["C", 0.25, 0.75, 0.1877], ["Si", 0.0, 0.0, 0.1501], ["Si", 0.3, 0.1, 0.1501], ["Si", 0.2, 0.4, 0.1501], ["Si", 0.5, 0.5, 0.1501], ["Si", 0.4, 0.8, 0.1501], ["Si", 0.7, 0.9, 0.1501], ["Si", 0.6, 0.2, 0.1501], ["Si", 0.9, 0.3, 0.1501], ["Si", 0.8, 0.6, 0.1501], ["Si", 0.1, 0.7, 0.1501], ["C", 0.25, 0.25, 0.1126], ["C", 0.35, 0.95, 0.1126], ["C", 0.45, 0.65, 0.1126], ["C", 0.55, 0.35, 0.1126], ["C", 0.65, 0.05, 0.1126], ["C", 0.75, 0.75, 0.1126], ["C", 0.85, 0.45, 0.1126], ["C", 0.95, 0.15, 0.1126], ["C", 0.05, 0.85, 0.1126], ["C", 0.15, 0.55, 0.1126], ["Si", 0.0995, 0.2049, 0.0762], ["Si", 0.1985, 0.8985, 0.0748], ["Si", 0.2993, 0.5993, 0.0707], ["Si", 0.4009, 0.3008, 0.0751], ["Si", 0.5, 0.9953, 0.0761], ["Si", 0.5961, 0.6955, 0.0737], ["Si", 0.6992, 0.3984, 0.0754], ["Si", 0.7997, 0.1003, 0.0767], ["Si", 0.8998, 0.8012, 0.0759], ["Si", 0.0031, 0.5034, 0.0739], ["C", 0.1469, 0.0536, 0.041], ["C", 0.4527, 0.1463, 0.0411], ["C", 0.3524, 0.4448, 0.0323], ["C", 0.646, 0.5428, 0.0353], ["C", 0.5442, 0.8447, 0.0357], ["C", 0.8472, 0.9511, 0.0396], ["C", 0.752, 0.2481, 0.0392], ["C", 0.0538, 0.3542, 0.0356], ["C", 0.9503, 0.6562, 0.0364], ["C", 0.2434, 0.7527, 0.0311], ["Si", 0.9932, 0.0195, 0.0054], ["Si", 0.3001, 0.1005, 0.0074], ["Si", 0.2065, 0.3795, 0.9942], ["Si", 0.5111, 0.4641, 0.993], ["Si", 0.3901, 0.8214, 0.9942], ["Si", 0.6994, 0.8966, 0.0032], ["Si", 0.6054, 0.1808, 0.0043], ["Si", 0.8988, 0.3034, 0.0024], ["Si", 0.7996, 0.5984, 0.0037], ["Si", 0.0793, 0.7302, 0.9931], ["O", 0.0921, 0.051, 0.5791], ["O", 0.1565, 0.7292, 0.8567], ["Dy", 0.0797, 0.6803, 0.7884], ["O", 0.9868, 0.2839, 0.8895], ["O", 0.7177, 0.4547, 0.6847], ["Dy", 0.3864, 0.3287, 0.5515], ["O", 0.3466, 0.9752, 0.9757], ["O", 0.489, 0.1728, 0.6032], ["O", 0.4297, 0.1573, 0.881], ["O", 0.8998, 0.9977, 0.8319], ["Dy", 0.8712, 0.8929, 0.6016], ["O", 0.0202, 0.9599, 0.6603], ["O", 0.6975, 0.7219, 0.6042], ["O", 0.0038, 0.6239, 0.6586], ["O", 0.7475, 0.7459, 0.975], ["O", 0.0318, 0.8887, 0.973], ["Dy", 0.9582, 0.2214, 0.5605], ["Dy", 0.6314, 0.6877, 0.9026], ["Y", 0.2126, 0.8742, 0.5554], ["O", 0.1248, 0.037, 0.4758], ["O", 0.5621, 0.3111, 0.9737], ["O", 0.4394, 0.8936, 0.5989], ["O", 0.5708, 0.488, 0.7863], ["O", 0.6217, 0.9046, 0.8861], ["O", 0.5412, 0.4659, 0.5963], ["O", 0.4276, 0.9254, 0.8024], ["Dy", 0.2571, 0.3718, 0.774], ["O", 0.5573, 0.2126, 0.5052], ["O", 0.1543, 0.1949, 0.8085], ["O", 0.2143, 0.7416, 0.4776], ["O", 0.4937, 0.5318, 0.9436], ["O", 0.2536, 0.2254, 0.9748], ["Dy", 0.2953, 0.5967, 0.897], ["O", 0.2608, 0.4321, 0.4976], ["O", 0.0144, 0.7617, 0.5626], ["O", 0.2987, 0.0116, 0.6861], ["Dy", 0.2101, 0.2304, 0.8873], ["Y", 0.9497, 0.4265, 0.7], ["O", 0.4086, 0.8508, 0.5083], ["Y", 0.0076, 0.8762, 0.8856], ["Dy", 0.5419, 0.3363, 0.8555], ["O", 0.256, 0.5947, 0.7566], ["Dy", 0.3931, 0.9381, 0.8809], ["O", 0.7824, 0.2569, 0.4753], ["O", 0.8716, 0.96, 0.4744], ["O", 0.98, 0.4778, 0.8195], ["Y", 0.7326, 0.6979, 0.696], ["Dy", 0.5459, 0.0127, 0.5447], ["O", 0.6792, 0.201, 0.8142], ["O", 0.8616, 0.2602, 0.7459], ["O", 0.1349, 0.867, 0.7513], ["O", 0.496, 0.7409, 0.6921], ["O", 0.1851, 0.4399, 0.9435], ["O", 0.6907, 0.5575, 0.472], ["O", 0.8535, 0.4276, 0.5734], ["O", 0.8464, 0.7094, 0.8668], ["O", 0.6542, 0.0401, 0.9767], ["Dy", 0.9456, 0.4973, 0.8948], ["O", 0.3185, 0.4137, 0.8518], ["O", 0.4643, 0.6803, 0.8543], ["Dy", 0.7701, 0.5848, 0.8067], ["O", 0.7444, 0.9097, 0.6713], ["O", 0.718, 0.4746, 0.8767], ["O", 0.9274, 0.2384, 0.644], ["O", 0.4097, 0.764, 0.9427], ["O", 0.3338, 0.1158, 0.5104], ["O", 0.4169, 0.2313, 0.7574], ["O", 0.6515, 0.1651, 0.685], ["O", 0.0701, 0.6632, 0.943], ["Y", 0.6823, 0.3016, 0.6245], ["O", 0.2461, 0.6973, 0.6106], ["Dy", 0.4674, 0.6768, 0.622], ["Y", 0.6801, 0.9652, 0.8199], ["O", 0.6607, 0.8506, 0.5019], ["O", 0.1432, 0.3016, 0.7087], ["O", 0.9498, 0.6459, 0.473], ["O", 0.0319, 0.3383, 0.4762], ["Dy", 0.1589, 0.8031, 0.6804], ["O", 0.9451, 0.1578, 0.9768], ["O", 0.4935, 0.5034, 0.5114], ["O", 0.8512, 0.4535, 0.9747], ["Dy", 0.067, 0.5612, 0.592], ["O", 0.8972, 0.6161, 0.7441], ["O", 0.6754, 0.7719, 0.7733], ["Dy", 0.926, 0.2224, 0.8203], ["Y", 0.5121, 0.0, 0.6611], ["Dy", 0.2745, 0.0449, 0.7648], ["O", 0.7731, 0.0866, 0.5762], ["Dy", 0.8644, 0.0849, 0.6966], ["O", 0.1808, 0.0091, 0.8913], ["Y", 0.6278, 0.3059, 0.7441], ["Dy", 0.4545, 0.702, 0.7773], ["O", 0.1704, 0.3394, 0.5906], ["Y", 0.6954, 0.5689, 0.5509], ["Dy", 0.163, 0.1694, 0.6463]]}, "definitions": "The barrier for holes is the channel's valence edge less the insulator's, and that for electrons is the insulator's conduction edge less the channel's. By our own rule, the glass's valence edge passes over one filled level for every 20 anions, which in oxides usually puts it 0.2 to 0.7 eV under the highest, and with nitrogen can put it further. Its conduction edge passes over up to as many empty levels that are spread over fewer than ten atoms.", "run_times": ["r²SCAN and HSE06 on the channel's crystal in our DFT code (8 atoms): 9 s on 16 vCPUs (AMD EPYC).", "melt, quench and vibrations of the glass with PET-MAD, 6 runs (100 atoms): 1,499 to 1,558 s each on 4 vCPUs (AMD EPYC).", "r²SCAN relaxation of the glass in our DFT code, 6 runs (100 atoms): 156 to 472 s each on 16 vCPUs (Intel Xeon).", "levels of the glass in our DFT code, once with HSE06 and twice with dielectric-dependent PBE0, 6 runs (100 atoms): 427 to 939 s each on 16 vCPUs (Intel Xeon).", "melt and quench of the insulator on the channel with PET-MAD, 10 runs (225 atoms): 623 to 1,046 s each on 16 vCPUs (AMD EPYC, Intel Xeon).", "r²SCAN relaxation of the stack in our DFT code, 10 runs (225 atoms): 120 to 270 s each on 16 vCPUs (AMD EPYC, Intel Xeon)."]}